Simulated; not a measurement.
{"material": "amorphous Mg₀.₆Hf₀.₄O₁.₄ on InP", "family": "amorphous oxides melted in DFT on cubic channels", "design": {"channel": "InP", "host": "Mg", "guest": "Hf", "share": 0.4, "nitrogen": 0}, "what": "one periodic stack of amorphous Mg₀.₆Hf₀.₄O₁.₄ and InP(001), with two interfaces", "formula": "Hf26In48Mg39O103P40", "method": "A stack is periodic, with two abrupt interfaces on InP(001), and has no native oxide, interlayer, hydrogen or fixed charge. Both of the channel's faces end in In. The insulator has just enough extra anions to take the electrons of the faces' cut bonds. The insulator was first melted and quenched between the faces by the learned potential PET-MAD. It was melted again by Langevin dynamics in r²SCAN (420 eV, Γ point, steps of 3 fs, every mass set to 25 u), for 3.6 ps at 4500 K, and cooled over 8.1 ps. The channel was held as the potential had left it, and its outer three planes were freed below 1100 K. Then r²SCAN relaxed it for up to about eight steps at one k-point, with the channel's inner planes held, and lined up the two sides by the potentials at their atoms. The insulator's edges are medians over 6 cells of the glass alone, which PET-MAD quenched and r²SCAN relaxed. They are from PBE0 with 1/ε∞ of exact exchange, in one snapshot of PET-MAD's zero-point and 300 K vibrations. The channel's edges are HSE06's at r²SCAN's lattice, with the valence edge raised as spin–orbit coupling raises r²SCAN's. The code is our DFT code, but for the channel's lattice and spin–orbit shift and the glass's ε∞, which are VASP's.", "check_against_measurements": {"summary": "This method failed its check, on eight pairs whose measured values were already known, all by internal photoemission in one group. The insulator's conduction edge over the channel's valence edge was 0.46 eV off about its mean miss (root mean square), where 0.35 was asked. The same stacks gave about 0.6 without the DFT melt, and one value for every pair would give 0.22. The edge lay 0.4 eV too low on silicon, on average, with ZrO₂'s 0.9 eV too low, and 0.4 eV too high on Ge and GaAs. Barriers for holes weren't scored. The channel's gap, which the barrier for electrons subtracts, is unchecked, as are the density, the permittivity and the bonds.", "properties": {}}, "caveats": ["The channel's faces keep much of the shape that the potential gave them. In trials, about three quarters of silicon's bonds to the insulator outlasted the DFT melt, and a third of Ge's and GaAs's. A silica-rich glass may melt only in part, as half or more of a silica layer's bonds outlasted it too.", "A stack has a gap if r²SCAN gives it over 0.3 eV at its one k-point. The others are averaged in, and the mean is unsound if they are the majority.", "By our own rule, a cell is partly crystallised if its cations' strongest Bragg peak is over half a perfect crystal's. Glassy ones have 0.15 to 0.4 of it, and some lie between.", "The hybrid's gaps of these glasses can miss those of real films by about 2 eV either way. Silica's is 9.9 eV against a measured 8.9 (Afanas'ev and Stesmans, 2000)."], "this_stack": {"electron_barrier_ev": 2.412, "hole_barrier_ev": 2.472, "r2scan_gap_at_one_k_point_ev": 1.438}, "mean_of_all_stacks": {"electron_barrier_ev": 2.491, "hole_barrier_ev": 2.392, "percent_with_a_gap": 75.0}, "partly_crystallised": false, "strongest_bragg_peak_of_the_cations": 0.218, "mean_atom_of_the_channel_faces": {"bonds_to_insulator_anions": 2.375, "bonds_to_insulator_cations": 0.375, "bonds_along_the_face": 0.0, "share_with_under_four_bonds": 0.0}, "largest_force_left_ev_angstrom": 0.133, "without_the_dft_melt": {"electron_barrier_ev": 2.234, "hole_barrier_ev": 2.65}, "share_of_face_bonds_that_outlasted_the_dft_melt": 0.24, "share_of_insulator_bonds_that_outlasted_it": 0.12, "oxygen_oxygen_bonds": 0, "structure_from_learned_potential": {"lattice_angstrom": [[11.81, 0.0, 0.0], [0.0, 11.81, 0.0], [0.0, 0.0, 32.019]], "sites_fractional": [["In", 0.9928, 0.0071, 0.4556], ["In", 0.2253, 0.2306, 0.4568], ["In", 0.0179, 0.5096, 0.4512], ["In", 0.2298, 0.7373, 0.4617], ["In", 0.5299, 0.058, 0.4703], ["In", 0.7703, 0.2713, 0.4668], ["In", 0.5238, 0.5499, 0.4669], ["In", 0.7553, 0.772, 0.4635], ["P", 0.1337, 0.3732, 0.4087], ["P", 0.3827, 0.1304, 0.4166], ["P", 0.1218, 0.8742, 0.4156], ["P", 0.3803, 0.6379, 0.4162], ["P", 0.6239, 0.3873, 0.4214], ["P", 0.8687, 0.1376, 0.4134], ["P", 0.6173, 0.8922, 0.4215], ["P", 0.8756, 0.6388, 0.4165], ["In", 0.0001, 0.2511, 0.3671], ["In", 0.2553, 0.0013, 0.3702], ["In", 0.0005, 0.7523, 0.3675], ["In", 0.2612, 0.5063, 0.3686], ["In", 0.5057, 0.2602, 0.3705], ["In", 0.748, 0.002, 0.3702], ["In", 0.5054, 0.7603, 0.37], ["In", 0.7501, 0.5027, 0.3711], ["P", 0.125, 0.125, 0.3227], ["P", 0.375, 0.375, 0.3227], ["P", 0.125, 0.625, 0.3227], ["P", 0.375, 0.875, 0.3227], ["P", 0.625, 0.125, 0.3227], ["P", 0.875, 0.375, 0.3227], ["P", 0.625, 0.625, 0.3227], ["P", 0.875, 0.875, 0.3227], ["In", 0.0, 0.0, 0.2766], ["In", 0.25, 0.25, 0.2766], ["In", 0.0, 0.5, 0.2766], ["In", 0.25, 0.75, 0.2766], ["In", 0.5, 0.0, 0.2766], ["In", 0.75, 0.25, 0.2766], ["In", 0.5, 0.5, 0.2766], ["In", 0.75, 0.75, 0.2766], ["P", 0.125, 0.375, 0.2305], ["P", 0.375, 0.125, 0.2305], ["P", 0.125, 0.875, 0.2305], ["P", 0.375, 0.625, 0.2305], ["P", 0.625, 0.375, 0.2305], ["P", 0.875, 0.125, 0.2305], ["P", 0.625, 0.875, 0.2305], ["P", 0.875, 0.625, 0.2305], ["In", 0.0, 0.25, 0.1844], ["In", 0.25, 0.0, 0.1844], ["In", 0.0, 0.75, 0.1844], ["In", 0.25, 0.5, 0.1844], ["In", 0.5, 0.25, 0.1844], ["In", 0.75, 0.0, 0.1844], ["In", 0.5, 0.75, 0.1844], ["In", 0.75, 0.5, 0.1844], ["P", 0.125, 0.125, 0.1383], ["P", 0.375, 0.375, 0.1383], ["P", 0.125, 0.625, 0.1383], ["P", 0.375, 0.875, 0.1383], ["P", 0.625, 0.125, 0.1383], ["P", 0.875, 0.375, 0.1383], ["P", 0.625, 0.625, 0.1383], ["P", 0.875, 0.875, 0.1383], ["In", 0.0028, 0.0004, 0.0922], ["In", 0.2384, 0.2613, 0.0931], ["In", 0.9941, 0.5028, 0.0909], ["In", 0.2546, 0.754, 0.0905], ["In", 0.5009, 0.9981, 0.0917], ["In", 0.7544, 0.2472, 0.0898], ["In", 0.4986, 0.5077, 0.0912], ["In", 0.7513, 0.7463, 0.0927], ["P", 0.1138, 0.3771, 0.0426], ["P", 0.3725, 0.135, 0.0518], ["P", 0.1422, 0.8939, 0.0438], ["P", 0.387, 0.6411, 0.042], ["P", 0.6443, 0.3954, 0.0456], ["P", 0.8787, 0.1125, 0.0428], ["P", 0.6232, 0.8621, 0.0451], ["P", 0.8777, 0.6348, 0.044], ["In", 0.0242, 0.2191, 0.9959], ["In", 0.2576, 0.0334, 0.9964], ["In", 0.0087, 0.7719, 0.0031], ["In", 0.2326, 0.5327, 0.0044], ["In", 0.478, 0.2928, 0.0176], ["In", 0.7589, 0.9613, 0.9969], ["In", 0.5477, 0.7285, 0.988], ["In", 0.7794, 0.505, 0.988], ["Mg", 0.5511, 0.1637, 0.6646], ["O", 0.9247, 0.3844, 0.4798], ["O", 0.865, 0.1976, 0.5251], ["Hf", 0.2829, 0.0645, 0.7522], ["O", 0.9058, 0.0392, 0.6503], ["O", 0.6227, 0.7581, 0.6095], ["Hf", 0.7418, 0.0018, 0.6388], ["Mg", 0.0776, 0.2494, 0.6937], ["O", 0.3934, 0.1754, 0.7928], ["O", 0.0806, 0.4193, 0.7141], ["Mg", 0.8946, 0.3522, 0.9173], ["O", 0.7676, 0.8696, 0.815], ["O", 0.7333, 0.1059, 0.5872], ["O", 0.1995, 0.6121, 0.5654], ["O", 0.5764, 0.664, 0.802], ["O", 0.2468, 0.4323, 0.8008], ["O", 0.1462, 0.0021, 0.786], ["Hf", 0.7374, 0.6963, 0.8137], ["O", 0.5123, 0.4689, 0.9153], ["Mg", 0.7525, 0.5392, 0.7217], ["O", 0.1296, 0.9715, 0.6403], ["O", 0.4, 0.9919, 0.9613], ["O", 0.9966, 0.4359, 0.8815], ["O", 0.9199, 0.5824, 0.7153], ["Mg", 0.881, 0.7454, 0.7173], ["Hf", 0.2573, 0.6076, 0.8089], ["Hf", 0.37, 0.2169, 0.5532], ["Hf", 0.674, 0.9126, 0.8768], ["Hf", 0.6929, 0.4292, 0.6393], ["Mg", 0.8678, 0.441, 0.8365], ["Mg", 0.0089, 0.5212, 0.7617], ["Hf", 0.2593, 0.5929, 0.6244], ["Mg", 0.9311, 0.0142, 0.711], ["Mg", 0.1238, 0.3467, 0.6102], ["O", 0.2581, 0.7938, 0.813], ["O", 0.0354, 0.8378, 0.828], ["Mg", 0.6718, 0.2442, 0.5526], ["Mg", 0.6278, 0.7503, 0.7086], ["O", 0.2272, 0.1157, 0.5704], ["O", 0.2137, 0.7062, 0.6648], ["Mg", 0.2254, 0.3707, 0.7436], ["Mg", 0.719, 0.5409, 0.5398], ["O", 0.4702, 0.7239, 0.929], ["O", 0.2843, 0.3135, 0.511], ["O", 0.5147, 0.2979, 0.5548], ["Hf", 0.8227, 0.0332, 0.5388], ["O", 0.1726, 0.2081, 0.7465], ["O", 0.3922, 0.5206, 0.6554], ["Mg", 0.323, 0.2922, 0.8315], ["O", 0.62, 0.5644, 0.6838], ["O", 0.6924, 0.6426, 0.9586], ["O", 0.1071, 0.6554, 0.7745], ["O", 0.3655, 0.6583, 0.7586], ["Mg", 0.5997, 0.6215, 0.9035], ["Mg", 0.476, 0.4532, 0.565], ["O", 0.4582, 0.2485, 0.9524], ["Hf", 0.4561, 0.0365, 0.8325], ["O", 0.3957, 0.6966, 0.6014], ["Hf", 0.7671, 0.2038, 0.7239], ["O", 0.8912, 0.5449, 0.5524], ["Hf", 0.366, 0.3367, 0.6496], ["O", 0.7103, 0.7429, 0.8777], ["O", 0.3574, 0.3608, 0.7103], ["O", 0.7343, 0.3766, 0.9437], ["O", 0.7942, 0.3892, 0.6932], ["O", 0.8815, 0.5984, 0.8136], ["O", 0.9908, 0.3767, 0.7964], ["O", 0.8232, 0.5665, 0.6376], ["O", 0.9045, 0.8825, 0.9642], ["O", 0.6597, 0.6429, 0.4956], ["Mg", 0.5252, 0.5116, 0.8198], ["O", 0.0525, 0.3174, 0.558], ["O", 0.7754, 0.8153, 0.6725], ["Mg", 0.3219, 0.6563, 0.9019], ["Hf", 0.4594, 0.7863, 0.7897], ["Mg", 0.0041, 0.6797, 0.8443], ["Hf", 0.3684, 0.3923, 0.9311], ["Mg", 0.0267, 0.6189, 0.5804], ["O", 0.5717, 0.9897, 0.6481], ["O", 0.2979, 0.823, 0.5131], ["O", 0.5108, 0.3337, 0.8409], ["O", 0.6397, 0.1919, 0.9039], ["Mg", 0.7483, 0.2119, 0.9524], ["O", 0.6181, 0.0827, 0.8158], ["O", 0.3515, 0.3981, 0.9933], ["O", 0.611, 0.5194, 0.592], ["O", 0.9129, 0.1957, 0.943], ["O", 0.3017, 0.038, 0.8645], ["Hf", 0.2637, 0.0738, 0.6342], ["O", 0.9434, 0.4715, 0.9591], ["O", 0.326, 0.07, 0.6931], ["Mg", 0.0763, 0.1561, 0.5412], ["O", 0.2862, 0.2955, 0.8912], ["Mg", 0.3314, 0.7372, 0.7065], ["O", 0.9799, 0.0296, 0.5591], ["Hf", 0.5595, 0.2669, 0.7807], ["O", 0.73, 0.2635, 0.7819], ["O", 0.9493, 0.1805, 0.7271], ["O", 0.207, 0.2452, 0.6501], ["O", 0.4148, 0.0791, 0.521], ["O", 0.6716, 0.5156, 0.8566], ["O", 0.5849, 0.194, 0.7252], ["O", 0.9122, 0.112, 0.812], ["Mg", 0.6793, 0.9639, 0.7726], ["Mg", 0.4893, 0.4695, 0.7094], ["O", 0.3565, 0.9453, 0.6032], ["O", 0.725, 0.3814, 0.5195], ["O", 0.7953, 0.3158, 0.8655], ["O", 0.3921, 0.9585, 0.7829], ["O", 0.4094, 0.1851, 0.6209], ["O", 0.3056, 0.4029, 0.5928], ["O", 0.1447, 0.1272, 0.9593], ["Mg", 0.41, 0.8798, 0.9164], ["O", 0.9673, 0.7586, 0.6098], ["Mg", 0.9463, 0.03, 0.9246], ["Mg", 0.8087, 0.7551, 0.9308], ["Mg", 0.9871, 0.9347, 0.6085], ["O", 0.1146, 0.1131, 0.4839], ["O", 0.3898, 0.6015, 0.8472], ["Mg", 0.9257, 0.9633, 0.8376], ["O", 0.57, 0.8519, 0.7514], ["O", 0.0884, 0.5137, 0.6279], ["O", 0.2384, 0.8689, 0.7258], ["Mg", 0.5259, 0.6216, 0.6342], ["Hf", 0.1232, 0.8307, 0.77], ["O", 0.9517, 0.6823, 0.9048], ["O", 0.5481, 0.4286, 0.7645], ["Mg", 0.2449, 0.4803, 0.5234], ["O", 0.2493, 0.5231, 0.9328], ["O", 0.5217, 0.0015, 0.893], ["O", 0.6825, 0.8898, 0.9393], ["O", 0.8502, 0.9176, 0.4902], ["Hf", 0.8985, 0.3741, 0.5412], ["O", 0.6556, 0.1079, 0.984], ["O", 0.003, 0.8591, 0.7216], ["Mg", 0.3417, 0.692, 0.5447], ["O", 0.7483, 0.6923, 0.7484], ["O", 0.7253, 0.1726, 0.6621], ["O", 0.52, 0.8685, 0.8399], ["Mg", 0.7688, 0.1627, 0.8409], ["O", 0.9838, 0.3087, 0.6465], ["Hf", 0.1879, 0.9096, 0.8587], ["O", 0.1098, 0.6468, 0.9762], ["Hf", 0.7982, 0.7357, 0.619], ["Hf", 0.0532, 0.5609, 0.9235], ["O", 0.8146, 0.0112, 0.8814], ["O", 0.7725, 0.0328, 0.7289], ["O", 0.6701, 0.1277, 0.4999], ["Hf", 0.6364, 0.3635, 0.8877], ["O", 0.7842, 0.3391, 0.5974], ["O", 0.1422, 0.2334, 0.836], ["Mg", 0.3035, 0.968, 0.5435], ["Mg", 0.1329, 0.8447, 0.677], ["Hf", 0.5301, 0.1015, 0.9435], ["O", 0.1452, 0.5935, 0.8592], ["O", 0.8, 0.9009, 0.5899], ["Mg", 0.1158, 0.4018, 0.8429], ["Hf", 0.0316, 0.2084, 0.7893], ["O", 0.4759, 0.7637, 0.6775], ["O", 0.1554, 0.5819, 0.4826], ["O", 0.0685, 0.0107, 0.8837], ["Mg", 0.8603, 0.2099, 0.6269], ["O", 0.2614, 0.8156, 0.9007], ["Mg", 0.1824, 0.1537, 0.8918], ["Hf", 0.4858, 0.8537, 0.6262], ["O", 0.4094, 0.5473, 0.5203], ["O", 0.545, 0.346, 0.6549], ["Hf", 0.9624, 0.4693, 0.6698]]}, "structure_after_r2scan_melt": {"lattice_angstrom": [[11.81, 0.0, 0.0], [0.0, 11.81, 0.0], [0.0, 0.0, 32.019]], "sites_fractional": [["In", 0.0155, 1.0, 0.4612], ["In", 0.2569, 0.2467, 0.468], ["In", 0.0064, 0.4969, 0.453], ["In", 0.231, 0.7157, 0.478], ["In", 0.5378, 0.0486, 0.4683], ["In", 0.7659, 0.278, 0.4645], ["In", 0.525, 0.5253, 0.4632], ["In", 0.7556, 0.7495, 0.4666], ["P", 0.1415, 0.3715, 0.4151], ["P", 0.3893, 0.1349, 0.418], ["P", 0.1376, 0.8658, 0.4178], ["P", 0.3778, 0.6314, 0.4216], ["P", 0.6287, 0.3854, 0.417], ["P", 0.8823, 0.1309, 0.4188], ["P", 0.6341, 0.8884, 0.4227], ["P", 0.8723, 0.6325, 0.4141], ["In", 0.0049, 0.2521, 0.3699], ["In", 0.2546, 0.0092, 0.3729], ["In", 0.005, 0.7559, 0.3699], ["In", 0.258, 0.5051, 0.3699], ["In", 0.5042, 0.2573, 0.3684], ["In", 0.7545, 0.0053, 0.3717], ["In", 0.5025, 0.7628, 0.3737], ["In", 0.7514, 0.5066, 0.3689], ["P", 0.125, 0.125, 0.3227], ["P", 0.375, 0.375, 0.3227], ["P", 0.125, 0.625, 0.3227], ["P", 0.375, 0.875, 0.3227], ["P", 0.625, 0.125, 0.3227], ["P", 0.875, 0.375, 0.3227], ["P", 0.625, 0.625, 0.3227], ["P", 0.875, 0.875, 0.3227], ["In", 0.0, 0.0, 0.2766], ["In", 0.25, 0.25, 0.2766], ["In", 0.0, 0.5, 0.2766], ["In", 0.25, 0.75, 0.2766], ["In", 0.5, 0.0, 0.2766], ["In", 0.75, 0.25, 0.2766], ["In", 0.5, 0.5, 0.2766], ["In", 0.75, 0.75, 0.2766], ["P", 0.125, 0.375, 0.2305], ["P", 0.375, 0.125, 0.2305], ["P", 0.125, 0.875, 0.2305], ["P", 0.375, 0.625, 0.2305], ["P", 0.625, 0.375, 0.2305], ["P", 0.875, 0.125, 0.2305], ["P", 0.625, 0.875, 0.2305], ["P", 0.875, 0.625, 0.2305], ["In", 0.0, 0.25, 0.1844], ["In", 0.25, 0.0, 0.1844], ["In", 0.0, 0.75, 0.1844], ["In", 0.25, 0.5, 0.1844], ["In", 0.5, 0.25, 0.1844], ["In", 0.75, 0.0, 0.1844], ["In", 0.5, 0.75, 0.1844], ["In", 0.75, 0.5, 0.1844], ["P", 0.125, 0.125, 0.1383], ["P", 0.375, 0.375, 0.1383], ["P", 0.125, 0.625, 0.1383], ["P", 0.375, 0.875, 0.1383], ["P", 0.625, 0.125, 0.1383], ["P", 0.875, 0.375, 0.1383], ["P", 0.625, 0.625, 0.1383], ["P", 0.875, 0.875, 0.1383], ["In", 0.0043, 0.9985, 0.0925], ["In", 0.2581, 0.2413, 0.0884], ["In", 0.0005, 0.4977, 0.0928], ["In", 0.2515, 0.7512, 0.0918], ["In", 0.5029, 0.9978, 0.0886], ["In", 0.7555, 0.2473, 0.0894], ["In", 0.4918, 0.508, 0.0898], ["In", 0.7501, 0.7489, 0.0923], ["P", 0.125, 0.377, 0.0458], ["P", 0.3678, 0.1033, 0.0403], ["P", 0.1458, 0.8995, 0.0446], ["P", 0.3698, 0.6378, 0.0389], ["P", 0.6287, 0.3815, 0.0451], ["P", 0.8935, 0.1258, 0.0408], ["P", 0.6271, 0.8592, 0.0414], ["P", 0.8788, 0.6198, 0.0454], ["In", 0.0322, 0.2583, 0.9882], ["In", 0.2175, 0.0173, 0.9675], ["In", 0.0023, 0.7722, 0.0143], ["In", 0.2314, 0.5067, 0.9977], ["In", 0.5152, 0.228, 0.0078], ["In", 0.7677, 0.9811, 0.0006], ["In", 0.5008, 0.7527, 0.9869], ["In", 0.7683, 0.483, 0.9973], ["Mg", 0.6962, 0.5201, 0.5398], ["O", 0.8853, 0.1922, 0.5554], ["O", 0.72, 0.6419, 0.7526], ["Hf", 0.2247, 0.8809, 0.8046], ["O", 0.9734, 0.9846, 0.5279], ["O", 0.0683, 0.8606, 0.7875], ["Hf", 0.6411, 0.4734, 0.6485], ["Mg", 0.0272, 0.4315, 0.7827], ["O", 0.1505, 0.22, 0.7283], ["O", 0.9268, 0.0407, 0.6586], ["Mg", 0.2518, 0.5881, 0.8078], ["O", 0.7427, 0.0543, 0.8166], ["O", 0.7462, 0.1663, 0.6196], ["O", 0.1024, 0.1778, 0.6457], ["O", 0.1483, 0.7358, 0.6979], ["O", 0.3261, 0.6725, 0.6255], ["O", 0.0995, 0.4241, 0.6794], ["Hf", 0.468, 0.8406, 0.7754], ["O", 0.6571, 0.297, 0.8274], ["Mg", 0.7207, 0.3907, 0.7376], ["O", 0.6565, 0.1608, 0.4937], ["O", 0.1293, 0.6079, 0.8542], ["O", 0.5247, 0.6128, 0.9453], ["O", 0.9637, 0.6094, 0.6591], ["Mg", 0.3526, 0.8322, 0.6096], ["Hf", 0.1049, 0.4527, 0.8851], ["Hf", 0.4627, 0.2479, 0.6448], ["Hf", 0.6914, 0.7048, 0.8143], ["Hf", 0.5542, 0.9492, 0.5968], ["Mg", 0.0558, 0.1829, 0.8862], ["Mg", 0.9161, 0.1976, 0.6225], ["Hf", 0.0819, 0.8903, 0.5686], ["Mg", 0.5576, 0.604, 0.7391], ["Mg", 0.9731, 0.6683, 0.5318], ["O", 0.4906, 0.2383, 0.9399], ["O", 0.8581, 0.7366, 0.8228], ["Mg", 0.4701, 0.3718, 0.5576], ["Mg", 0.5286, 0.502, 0.8185], ["O", 0.1797, 0.856, 0.5187], ["O", 0.252, 0.0538, 0.8045], ["Mg", 0.5848, 0.7565, 0.6656], ["Mg", 0.8424, 0.623, 0.6122], ["O", 0.8955, 0.8652, 0.9774], ["O", 0.0747, 0.3156, 0.545], ["O", 0.3355, 0.2885, 0.5266], ["Hf", 0.7064, 0.1831, 0.5575], ["O", 0.559, 0.4349, 0.7582], ["O", 0.4941, 0.4149, 0.6172], ["Mg", 0.5446, 0.2683, 0.7757], ["O", 0.3145, 0.2263, 0.6097], ["O", 0.488, 0.8732, 0.9411], ["O", 0.8262, 0.0498, 0.9395], ["O", 0.1268, 0.0066, 0.7148], ["Mg", 0.6062, 0.9448, 0.8463], ["Mg", 0.2515, 0.0024, 0.5123], ["O", 0.2194, 0.1892, 0.8754], ["Hf", 0.5769, 0.2704, 0.8828], ["O", 0.6861, 0.8929, 0.6288], ["Hf", 0.0124, 0.1334, 0.7039], ["O", 0.9, 0.3843, 0.4833], ["Hf", 0.3706, 0.5216, 0.6473], ["O", 0.7373, 0.0029, 0.703], ["O", 0.9024, 0.3671, 0.612], ["O", 0.7422, 0.2618, 0.9083], ["O", 0.9748, 0.5613, 0.7429], ["O", 0.5352, 0.5816, 0.6726], ["O", 0.436, 0.9128, 0.8391], ["O", 0.8816, 0.5478, 0.5548], ["O", 0.0333, 0.3278, 0.922], ["O", 0.8499, 0.7811, 0.5188], ["Mg", 0.0695, 0.7408, 0.6413], ["O", 0.9134, 0.8124, 0.7078], ["O", 0.2632, 0.47, 0.6001], ["Mg", 0.8663, 0.3866, 0.9192], ["Hf", 0.2641, 0.096, 0.7426], ["Mg", 0.6767, 0.9957, 0.7594], ["Hf", 0.313, 0.2474, 0.9267], ["Mg", 0.4919, 0.6776, 0.5362], ["O", 0.3137, 0.9123, 0.7458], ["O", 0.4718, 0.8738, 0.6507], ["O", 0.6945, 0.2145, 0.7468], ["O", 0.281, 0.3971, 0.888], ["Mg", 0.7645, 0.2013, 0.9662], ["O", 0.7781, 0.4823, 0.6897], ["O", 0.3516, 0.4134, 0.9639], ["O", 0.7528, 0.7154, 0.6641], ["O", 0.8609, 0.3315, 0.9797], ["O", 0.3028, 0.7343, 0.7856], ["Hf", 0.2301, 0.0667, 0.6284], ["O", 0.3442, 0.667, 0.8941], ["O", 0.1771, 0.4921, 0.7639], ["Mg", 0.3977, 0.148, 0.5582], ["O", 0.8605, 0.3656, 0.7835], ["Mg", 0.3146, 0.74, 0.7153], ["O", 0.9275, 0.8544, 0.6056], ["Hf", 0.29, 0.3056, 0.8282], ["O", 0.4894, 0.7536, 0.7217], ["O", 0.5109, 0.9991, 0.7512], ["O", 0.5235, 0.6638, 0.7968], ["O", 0.1623, 0.0575, 0.5686], ["O", 0.3629, 0.455, 0.8113], ["O", 0.3348, 0.1073, 0.6835], ["O", 0.0665, 0.0618, 0.9299], ["Mg", 0.466, 0.9927, 0.6916], ["Mg", 0.9549, 0.6476, 0.8572], ["O", 0.4091, 0.0458, 0.512], ["O", 0.3321, 0.6647, 0.527], ["O", 0.9348, 0.1078, 0.7601], ["O", 0.092, 0.7147, 0.5785], ["O", 0.3588, 0.3562, 0.6813], ["O", 0.5528, 0.1091, 0.6608], ["O", 0.4265, 0.2174, 0.8568], ["Mg", 0.4614, 0.7915, 0.888], ["O", 0.1842, 0.895, 0.6227], ["Mg", 0.6576, 0.6049, 0.9044], ["Mg", 0.7898, 0.4233, 0.8352], ["Mg", 0.0655, 0.8569, 0.7274], ["O", 0.1459, 0.1134, 0.485], ["O", 0.9349, 0.4796, 0.8674], ["Mg", 0.346, 0.4176, 0.7439], ["O", 0.3104, 0.5672, 0.7049], ["O", 0.6172, 0.3135, 0.6746], ["O", 0.143, 0.8499, 0.9481], ["Mg", 0.199, 0.298, 0.6734], ["Hf", 0.1223, 0.5625, 0.7096], ["O", 0.2068, 0.2051, 0.9714], ["O", 0.1213, 0.3646, 0.8303], ["Mg", 0.2237, 0.3308, 0.5704], ["O", 0.9055, 0.1942, 0.8514], ["O", 0.6144, 0.0745, 0.8864], ["O", 0.5196, 0.4366, 0.8838], ["O", 0.6853, 0.0099, 0.5567], ["Hf", 0.914, 0.3758, 0.5509], ["O", 0.3501, 0.0677, 0.9268], ["O", 0.9059, 0.961, 0.8703], ["Mg", 0.2354, 0.6197, 0.5744], ["O", 0.6398, 0.8603, 0.7924], ["O", 0.8815, 0.2485, 0.6862], ["O", 0.2171, 0.8634, 0.8664], ["Mg", 0.5184, 0.0379, 0.9387], ["O", 0.5378, 0.2201, 0.5804], ["Hf", 0.1749, 0.7314, 0.9029], ["O", 0.6909, 0.5506, 0.8442], ["Hf", 0.83, 0.8993, 0.661], ["Hf", 0.792, 0.0928, 0.8797], ["O", 0.3647, 0.253, 0.7707], ["O", 0.6261, 0.7653, 0.8709], ["O", 0.732, 0.351, 0.5374], ["Hf", 0.829, 0.1938, 0.791], ["O", 0.6357, 0.6452, 0.4949], ["O", 0.0035, 0.7588, 0.8989], ["Mg", 0.8259, 0.9128, 0.5524], ["Mg", 0.0433, 0.1496, 0.5366], ["Hf", 0.976, 0.9187, 0.9249], ["O", 0.1706, 0.566, 0.9376], ["O", 0.5009, 0.8135, 0.5702], ["Mg", 0.3363, 0.0523, 0.8615], ["Hf", 0.3997, 0.5173, 0.9172], ["O", 0.3816, 0.0147, 0.5988], ["O", 0.0834, 0.6169, 0.4914], ["O", 0.7694, 0.5184, 0.9357], ["Mg", 0.9303, 0.4143, 0.6676], ["O", 0.6351, 0.1047, 0.9844], ["Mg", 0.9321, 0.8793, 0.8197], ["Hf", 0.7137, 0.1649, 0.6805], ["O", 0.5207, 0.5011, 0.529], ["O", 0.6908, 0.5562, 0.6003], ["Hf", 0.8468, 0.6486, 0.7111]]}, "structure_after_r2scan": {"lattice_angstrom": [[11.81, 0.0, 0.0], [0.0, 11.81, 0.0], [0.0, 0.0, 32.019]], "sites_fractional": [["In", 0.006, 0.9885, 0.4648], ["In", 0.2481, 0.2358, 0.4691], ["In", 0.9995, 0.4917, 0.4521], ["In", 0.2191, 0.7086, 0.4807], ["In", 0.5273, 0.0407, 0.4683], ["In", 0.7562, 0.2725, 0.4625], ["In", 0.5215, 0.5202, 0.461], ["In", 0.7483, 0.7454, 0.4682], ["P", 0.1404, 0.3669, 0.4163], ["P", 0.3798, 0.1296, 0.4168], ["P", 0.1313, 0.8594, 0.4204], ["P", 0.3701, 0.6315, 0.4216], ["P", 0.626, 0.3819, 0.4144], ["P", 0.876, 0.1222, 0.4203], ["P", 0.6271, 0.8828, 0.4233], ["P", 0.8689, 0.6292, 0.4147], ["In", 0.0017, 0.2459, 0.3719], ["In", 0.2493, 0.9978, 0.3726], ["In", 0.0014, 0.7521, 0.3702], ["In", 0.2573, 0.5033, 0.3708], ["In", 0.4987, 0.2517, 0.3692], ["In", 0.7513, 0.0004, 0.372], ["In", 0.4997, 0.7542, 0.3735], ["In", 0.7512, 0.5035, 0.3679], ["P", 0.125, 0.125, 0.3227], ["P", 0.375, 0.375, 0.3227], ["P", 0.125, 0.625, 0.3227], ["P", 0.375, 0.875, 0.3227], ["P", 0.625, 0.125, 0.3227], ["P", 0.875, 0.375, 0.3227], ["P", 0.625, 0.625, 0.3227], ["P", 0.875, 0.875, 0.3227], ["In", 0.0, 0.0, 0.2766], ["In", 0.25, 0.25, 0.2766], ["In", 0.0, 0.5, 0.2766], ["In", 0.25, 0.75, 0.2766], ["In", 0.5, 0.0, 0.2766], ["In", 0.75, 0.25, 0.2766], ["In", 0.5, 0.5, 0.2766], ["In", 0.75, 0.75, 0.2766], ["P", 0.125, 0.375, 0.2305], ["P", 0.375, 0.125, 0.2305], ["P", 0.125, 0.875, 0.2305], ["P", 0.375, 0.625, 0.2305], ["P", 0.625, 0.375, 0.2305], ["P", 0.875, 0.125, 0.2305], ["P", 0.625, 0.875, 0.2305], ["P", 0.875, 0.625, 0.2305], ["In", 0.0, 0.25, 0.1844], ["In", 0.25, 0.0, 0.1844], ["In", 0.0, 0.75, 0.1844], ["In", 0.25, 0.5, 0.1844], ["In", 0.5, 0.25, 0.1844], ["In", 0.75, 0.0, 0.1844], ["In", 0.5, 0.75, 0.1844], ["In", 0.75, 0.5, 0.1844], ["P", 0.125, 0.125, 0.1383], ["P", 0.375, 0.375, 0.1383], ["P", 0.125, 0.625, 0.1383], ["P", 0.375, 0.875, 0.1383], ["P", 0.625, 0.125, 0.1383], ["P", 0.875, 0.375, 0.1383], ["P", 0.625, 0.625, 0.1383], ["P", 0.875, 0.875, 0.1383], ["In", 0.0001, 0.0039, 0.0915], ["In", 0.2557, 0.2427, 0.09], ["In", 0.9998, 0.4985, 0.0933], ["In", 0.2514, 0.7547, 0.0898], ["In", 0.4982, 0.9981, 0.0894], ["In", 0.7527, 0.2481, 0.0899], ["In", 0.492, 0.5047, 0.0895], ["In", 0.7501, 0.746, 0.0911], ["P", 0.1125, 0.3669, 0.0463], ["P", 0.3589, 0.1042, 0.0421], ["P", 0.1397, 0.8999, 0.0422], ["P", 0.3582, 0.6252, 0.0379], ["P", 0.62, 0.3766, 0.0431], ["P", 0.88, 0.1216, 0.0413], ["P", 0.6145, 0.8516, 0.0424], ["P", 0.8781, 0.6166, 0.0436], ["In", 0.0082, 0.2537, 0.9897], ["In", 0.1854, 0.9971, 0.967], ["In", 0.0022, 0.7651, 0.0098], ["In", 0.2156, 0.4939, 0.9975], ["In", 0.5031, 0.2238, 0.0066], ["In", 0.7521, 0.9752, 0.0028], ["In", 0.4881, 0.7374, 0.9873], ["In", 0.7625, 0.4806, 0.997], ["Mg", 0.6911, 0.5093, 0.5367], ["O", 0.8745, 0.1809, 0.5565], ["O", 0.694, 0.6155, 0.753], ["Hf", 0.2023, 0.8587, 0.8088], ["O", 0.9656, 0.9707, 0.5314], ["O", 0.0461, 0.8371, 0.7918], ["Hf", 0.6259, 0.4611, 0.6462], ["Mg", 0.9932, 0.4122, 0.785], ["O", 0.1383, 0.1998, 0.7298], ["O", 0.8764, 0.044, 0.6641], ["Mg", 0.2334, 0.5613, 0.8103], ["O", 0.7061, 0.045, 0.8161], ["O", 0.7312, 0.1698, 0.6179], ["O", 0.09, 0.1542, 0.6469], ["O", 0.1265, 0.7098, 0.6992], ["O", 0.3272, 0.6588, 0.6249], ["O", 0.084, 0.4044, 0.6799], ["Hf", 0.4439, 0.8196, 0.7772], ["O", 0.624, 0.2812, 0.8265], ["Mg", 0.6955, 0.3654, 0.7325], ["O", 0.6387, 0.1635, 0.4913], ["O", 0.1036, 0.5818, 0.8557], ["O", 0.5056, 0.5969, 0.9434], ["O", 0.934, 0.5893, 0.6577], ["Mg", 0.3507, 0.8175, 0.6109], ["Hf", 0.0858, 0.4243, 0.8848], ["Hf", 0.4596, 0.2398, 0.6432], ["Hf", 0.6667, 0.6806, 0.8131], ["Hf", 0.5508, 0.9303, 0.5926], ["Mg", 0.033, 0.1618, 0.8841], ["Mg", 0.898, 0.1995, 0.622], ["Hf", 0.0766, 0.8777, 0.5726], ["Mg", 0.5298, 0.5808, 0.7396], ["Mg", 0.9644, 0.6614, 0.5318], ["O", 0.4639, 0.2208, 0.9402], ["O", 0.8343, 0.6988, 0.8198], ["Mg", 0.4552, 0.3624, 0.5545], ["Mg", 0.5063, 0.473, 0.8195], ["O", 0.173, 0.8453, 0.5217], ["O", 0.2267, 0.0331, 0.8075], ["Mg", 0.5499, 0.7311, 0.6718], ["Mg", 0.8562, 0.542, 0.6063], ["O", 0.8708, 0.8515, 0.9781], ["O", 0.068, 0.2969, 0.5469], ["O", 0.3236, 0.2781, 0.5275], ["Hf", 0.6902, 0.1765, 0.5561], ["O", 0.5293, 0.4091, 0.757], ["O", 0.4749, 0.4068, 0.6163], ["Mg", 0.5241, 0.2394, 0.7756], ["O", 0.3038, 0.2107, 0.6109], ["O", 0.4647, 0.8545, 0.9416], ["O", 0.8147, 0.0462, 0.9395], ["O", 0.1012, 0.988, 0.7175], ["Mg", 0.5852, 0.9187, 0.8473], ["Mg", 0.2414, 0.9914, 0.5142], ["O", 0.1972, 0.1696, 0.8769], ["Hf", 0.5495, 0.2473, 0.8825], ["O", 0.7081, 0.883, 0.6112], ["Hf", 0.9969, 0.1187, 0.7042], ["O", 0.9034, 0.3638, 0.4804], ["Hf", 0.3504, 0.5058, 0.6488], ["O", 0.6985, 0.9734, 0.7011], ["O", 0.8945, 0.3737, 0.6103], ["O", 0.7173, 0.2497, 0.9059], ["O", 0.9435, 0.5346, 0.7408], ["O", 0.5171, 0.5619, 0.6746], ["O", 0.4145, 0.8894, 0.8396], ["O", 0.8755, 0.5287, 0.5457], ["O", 0.0098, 0.3044, 0.9212], ["O", 0.8432, 0.7744, 0.5207], ["Mg", 0.0278, 0.7264, 0.6444], ["O", 0.9073, 0.7896, 0.7035], ["O", 0.2442, 0.4579, 0.6027], ["Mg", 0.8432, 0.3761, 0.9179], ["Hf", 0.2467, 0.0673, 0.7436], ["Mg", 0.6471, 0.9805, 0.7595], ["Hf", 0.2885, 0.227, 0.9281], ["Mg", 0.4795, 0.6572, 0.5357], ["O", 0.2827, 0.8859, 0.7497], ["O", 0.4832, 0.8632, 0.6484], ["O", 0.6708, 0.1886, 0.745], ["O", 0.2571, 0.3754, 0.8888], ["Mg", 0.7456, 0.1909, 0.9634], ["O", 0.7564, 0.4734, 0.6883], ["O", 0.3308, 0.3922, 0.9641], ["O", 0.714, 0.7264, 0.6739], ["O", 0.8407, 0.3233, 0.9779], ["O", 0.279, 0.7117, 0.7903], ["Hf", 0.2297, 0.0516, 0.6277], ["O", 0.3177, 0.6429, 0.894], ["O", 0.1426, 0.4809, 0.7688], ["Mg", 0.388, 0.1361, 0.5575], ["O", 0.8301, 0.3455, 0.7824], ["Mg", 0.2852, 0.7167, 0.7209], ["O", 0.937, 0.8555, 0.6138], ["Hf", 0.2671, 0.2761, 0.8271], ["O", 0.4545, 0.7335, 0.723], ["O", 0.4822, 0.9793, 0.7514], ["O", 0.4981, 0.6379, 0.798], ["O", 0.1569, 0.0441, 0.5689], ["O", 0.3393, 0.4271, 0.8108], ["O", 0.3179, 0.0709, 0.6847], ["O", 0.0491, 0.022, 0.9228], ["Mg", 0.4664, 0.9826, 0.6902], ["Mg", 0.9286, 0.6144, 0.8567], ["O", 0.3978, 0.0322, 0.5108], ["O", 0.3168, 0.644, 0.5283], ["O", 0.9066, 0.094, 0.7571], ["O", 0.0735, 0.6989, 0.5809], ["O", 0.3503, 0.3334, 0.6821], ["O", 0.5454, 0.1013, 0.6601], ["O", 0.4004, 0.1934, 0.8579], ["Mg", 0.4343, 0.7714, 0.8876], ["O", 0.1906, 0.8816, 0.6225], ["Mg", 0.6385, 0.5943, 0.9031], ["Mg", 0.759, 0.402, 0.8337], ["Mg", 0.0475, 0.8363, 0.7299], ["O", 0.1359, 0.1028, 0.4868], ["O", 0.9087, 0.451, 0.8653], ["Mg", 0.351, 0.39, 0.7432], ["O", 0.289, 0.5417, 0.7082], ["O", 0.6107, 0.3041, 0.6736], ["O", 0.0956, 0.8022, 0.9522], ["Mg", 0.1872, 0.2773, 0.6759], ["Hf", 0.1009, 0.5398, 0.7138], ["O", 0.1716, 0.183, 0.9706], ["O", 0.0984, 0.3335, 0.8311], ["Mg", 0.2113, 0.3187, 0.573], ["O", 0.8826, 0.1704, 0.8498], ["O", 0.5895, 0.0567, 0.8881], ["O", 0.4938, 0.4146, 0.8837], ["O", 0.6608, 0.0072, 0.5497], ["Hf", 0.9088, 0.3557, 0.546], ["O", 0.3245, 0.0465, 0.9287], ["O", 0.8504, 0.9308, 0.8712], ["Mg", 0.2212, 0.61, 0.5764], ["O", 0.6161, 0.8398, 0.7922], ["O", 0.8673, 0.2473, 0.6875], ["O", 0.2029, 0.8395, 0.8712], ["Mg", 0.4955, 0.0222, 0.9414], ["O", 0.5251, 0.2168, 0.5782], ["Hf", 0.1479, 0.7027, 0.9026], ["O", 0.6622, 0.5283, 0.8447], ["Hf", 0.8056, 0.8794, 0.6618], ["Hf", 0.7638, 0.0771, 0.8795], ["O", 0.3461, 0.2235, 0.771], ["O", 0.6024, 0.7469, 0.8713], ["O", 0.7276, 0.3394, 0.533], ["Hf", 0.8023, 0.1753, 0.7906], ["O", 0.6299, 0.6369, 0.4944], ["O", 0.98, 0.7537, 0.8858], ["Mg", 0.8112, 0.9031, 0.5592], ["Mg", 0.0354, 0.1318, 0.5393], ["Hf", 0.9415, 0.8958, 0.9236], ["O", 0.1378, 0.5421, 0.938], ["O", 0.4899, 0.7967, 0.5674], ["Mg", 0.3098, 0.031, 0.8642], ["Hf", 0.3829, 0.4973, 0.918], ["O", 0.3831, 0.0027, 0.5977], ["O", 0.0756, 0.6082, 0.4914], ["O", 0.7584, 0.5175, 0.9348], ["Mg", 0.9163, 0.4046, 0.6712], ["O", 0.6175, 0.0965, 0.9831], ["Mg", 0.9196, 0.8327, 0.8297], ["Hf", 0.7131, 0.1397, 0.6789], ["O", 0.5156, 0.4869, 0.5257], ["O", 0.6908, 0.5347, 0.598], ["Hf", 0.8209, 0.633, 0.7101]]}, "definitions": "The barrier for holes is the channel's valence edge less the insulator's, and that for electrons is the insulator's conduction edge less the channel's. By our own rule, the glass's valence edge passes over one filled level for every 20 anions, which in oxides usually puts it 0.2 to 0.7 eV under the highest, and with nitrogen can put it further. Its conduction edge passes over up to as many empty levels that are spread over fewer than ten atoms.", "run_times": ["r²SCAN and HSE06 on the channel's crystal in our DFT code (8 atoms): 28 s on 16 vCPUs (AMD EPYC).", "melt, quench and vibrations of the glass with PET-MAD, 6 runs (113 atoms): 3,678 to 3,972 s each on 4 vCPUs (AMD EPYC).", "r²SCAN relaxation of the glass in our DFT code, 6 runs (113 atoms): 161 to 482 s each on 16 vCPUs (AMD EPYC, Intel Xeon).", "levels of the glass in our DFT code, once with HSE06 and twice with dielectric-dependent PBE0, 6 runs (113 atoms): 420 to 601 s each on 16 vCPUs (AMD EPYC).", "melt and quench of the insulator on the channel with PET-MAD, 4 runs (256 atoms): 669 to 1,409 s each on 16 vCPUs (AMD EPYC, Intel Xeon).", "r²SCAN dynamics of the stack in our DFT code, 156 runs (256 atoms): 995 to 6,590 s each on 16 vCPUs (AMD EPYC, Intel Xeon).", "r²SCAN relaxation of the stack in our DFT code, 8 runs (256 atoms): 313 to 895 s each on 16 vCPUs (AMD EPYC, Intel Xeon)."]}